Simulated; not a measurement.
{"formula": "Ba2NiIn", "space_group": "Cm", "property": "electric field gradients and quadrupole couplings", "method": {"name": "r²SCAN+rVV10", "program": "our DFT code", "known_error": "These runs use our DFT code's usual PAW data, as the ground state did."}, "notes": ["The gradients are for atoms at rest. Vzz is the tensor's principal value of largest size. A coupling is the size of eQVzz/h, for the isotope's tabulated quadrupole moment Q (Stone, IAEA, INDC(NDS)-0833, 2021). A site's number counts its element's sites in the structure's order.", "Spin–orbit coupling is left out, which can move the gradients at and beside In. In our tests it moved some heavy elements' by next to nothing, and Bi's in Bi₂Se₃ by over half.", "The gradients are those of the magnetic state, whose order, uneven filling of the orbitals or slight distortion can give a site a gradient or an asymmetry that the structure's symmetry forbids. Where it makes a site's atoms differ, the largest is given. An NQR line leaves out the hyperfine field of that order, which would split it."], "caution": "Some of these results are doubtful; see the notes after them.", "structure": {"cell": {"a": 7.551, "b": 4.754, "c": 9.214, "beta": 109.79}, "sites": [["Ba", "2a", 0, 0, 0], ["Ba", "2a", 0.2106, 0, 0.514], ["Ni", "2a", 0.4116, 0, 0.2573], ["In", "2a", 0.7567, 0, 0.2571]], "relaxed_in": "r²SCAN+rVV10", "starting_structure": "a calculated one from the Alexandria database"}, "values": {"sites": {"Ba1": {"Vzz_1e21_V_per_m2": -3.01, "asymmetry": 0.94, "isotope": "137Ba", "quadrupole_coupling_size_MHz": 17.2, "highest_NQR_line_MHz": 9.77}, "Ba2": {"Vzz_1e21_V_per_m2": 3.15, "asymmetry": 0.84, "isotope": "137Ba", "quadrupole_coupling_size_MHz": 17.9, "highest_NQR_line_MHz": 9.97}, "Ni": {"Vzz_1e21_V_per_m2": 3.54, "asymmetry": 0.53, "isotope": "61Ni", "quadrupole_coupling_size_MHz": 13.9, "highest_NQR_line_MHz": 7.25}, "In": {"Vzz_1e21_V_per_m2": -10.0, "asymmetry": 0.99, "isotope": "115In", "quadrupole_coupling_size_MHz": 187, "highest_NQR_line_MHz": 28.6}}}, "ground_state": {"method": "r²SCAN+rVV10", "program": "our DFT code", "energy_above_hull_meV_per_atom": 150, "magnetic_order": "antiferromagnetic"}, "notes_on_the_results": {"notes": ["The gradient at Ni is less sure than the known error says. In our repeats of gradients over 0.3 × 10²¹ V/m² that passed our other checks, our DFT code's and VASP's sizes differed by over a quarter at 17 of 48 sites of Ni, against 4% of the sites of most other elements.", "At Ba1, Ba2 and Ni, a coarser mesh of k-points may change the gradient by up to a quarter, or by 0.04 × 10²¹ V/m² where it is small.", "Where the asymmetry is near 1, Vzz's sign and axis say little.", "The remaining notes are on the crystal's structure and ground state.", "The crystal's relaxation began in space group R3m with 4 atoms in the primitive cell, and didn't keep that symmetry.", "Only some starts reach its moments, and DFT often gives such a metal moments that the real one lacks, so this one's may not be real."]}, "run_times": {"this_property": ["Our DFT code, r²SCAN+rVV10 single point with electric field gradients (8 atoms, 1,296 k-points, spin-polarised): 5.2 min on 16 vCPUs (Intel Xeon).", "Our DFT code, r²SCAN+rVV10 single point with electric field gradients on a coarser k-mesh as a check (8 atoms, 588 k-points, spin-polarised): 2.8 min on 16 vCPUs (Intel Xeon).", "Together these used 2.1 vCPU-hours."]}}